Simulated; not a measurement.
{"formula": "CoSF", "space_group": "P2/m", "property": "magnetic ground state among collinear orders", "method": {"name": "r²SCAN", "program": "dft", "known_error": "On insulators without a U in our tests, it told rightly whether a magnet has a net moment or is an antiferromagnet in 124 of 135, missed measured ordered moments by 0.4 μB on average, and gave an order to 9 of 22 that really have none. Its competing phases and elements may have used one too. Put on one zero, their energies agreed within 0.13 meV per atom in nine of ten, but about one magnetic run in fifty ended in another state."}, "notes": ["The moments are spins alone, and a site's is that within a sphere whose radius is about 0.4 of its atom's shortest bond.", "A label such as Co1 counts that element's sites, in the structure's order."], "caution": "Some of these results are doubtful; see the notes after them.", "values": {"magnetic_order": "antiferromagnetic", "kind_of_order_is_decided_in_this_method": true, "net_moment_μB_per_formula_unit": 0.0, "site_moments_μB": {"Co1": [2.52, -2.52], "Co2": [1.07, -1.07], "F": [0.04, -0.04]}, "list_of_orders": [{"order": "the ground state's order (spins opposed in none of the Co1–Co1 pairs at 3.25 Å and all of the Co1–Co2 pairs at 3.75 Å)", "energy_meV_per_magnetic_atom": -13.2}, {"order": "spins opposed in all of the Co1–Co1 pairs at 3.25 Å, half of the Co1–Co2 pairs at 3.75 Å and all of the Co1–Co1 pairs at 4.43 Å", "energy_meV_per_magnetic_atom": -2.4}, {"order": "spins opposed in all of the Co1–Co1 pairs at 3.25 Å, half of the Co1–Co2 pairs at 3.75 Å and none of the Co1–Co1 pairs at 4.43 Å", "energy_meV_per_magnetic_atom": -0.2}, {"order": "parallel spins", "energy_meV_per_magnetic_atom": 0}]}, "structure": {"cell": {"a": 4.422, "b": 3.245, "c": 5.65, "beta": 96.63}, "sites": [["Co", "1a", 0, 0, 0], ["Co", "1h", 0.5, 0.5, 0.5], ["S", "2m", 0.2066, 0, 0.6168], ["F", "2n", 0.2482, 0.5, 0.138]], "relaxed_in": "r²SCAN", "starting_structure": "a calculated one from the Open Quantum Materials Database"}, "ground_state": {"method": "r²SCAN", "program": "dft", "energy_above_hull_meV_per_atom": 137}, "notes_on_the_results": {"notes": ["By their coarse meshes of k-points, the list's energies can be several meV off.", "Spins are parallel out to 3.25 Å, and opposed in all of the Co1–Co2 pairs at 3.75 Å and in none at 4.12 Å. The spins form alternating (101) layers, 3.3 Å apart.", "This is the lowest state found from 18 collinear starts. The list's distances and energies, per Co, are from rougher runs with fewer k-points, on the structure relaxed from parallel spins. With the two compared states relaxed and with the full k-points, this state lies 13.7 meV per Co below parallel spins. The list leaves out further states, from +2.3 up.", "Without a U, the gap in r²SCAN of a compound with moments on an open d shell can be several times too narrow."]}}